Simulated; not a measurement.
{"formula": "V2OF5", "space_group": "P1", "property": "Bader charges", "method": {"name": "r²SCAN+U (U = 1 eV on V), with Bader's analysis of the density", "program": "our DFT code", "known_error": "In our tests on over 100 crystals, our DFT code's and VASP's mean charges of an element differed by 0.01 e in the median, and by about 0.3 e at most, in perchlorates, where our DFT code's match a calculation with all the electrons."}, "notes": ["Sites are numbered by element in the order of the structure's list, and are given only where an element's atoms differ by 0.05 e or more.", "A Bader charge is not an oxidation state: in a salt it's usually smaller, and in an alloy it also counts how the atoms share the space.", "Our own script averages the atoms' charges, and gives any maximum of the density on a bond between two like atoms of a non-metal or metalloid to those atoms.", "The remaining notes are on the crystal's structure and ground state.", "In our tests on five chlorides and bromides, the gap in r²SCAN with a U was up to 1.5 eV too narrow. We have tested no fluoride, whose gap may be several eV too narrow.", "r²SCAN+U can choose the wrong magnetic order, or give one to a crystal that really has none."], "structure": {"cell": {"a": 5.105, "b": 5.292, "c": 11.549, "alpha": 99.9, "beta": 102.48, "gamma": 90.26}, "sites": [["V", "1a", 0, 0, 0], ["V", "1a", 0.1305, 0.1648, 0.3324], ["V", "1a", 0.3171, 0.3588, 0.6627], ["V", "1a", 0.479, 0.525, 0.9968], ["V", "1a", 0.649, 0.6924, 0.3313], ["V", "1a", 0.8002, 0.8356, 0.6673], ["O", "1a", 0.1896, 0.7552, 0.0229], ["O", "1a", 0.6312, 0.5897, 0.6895], ["O", "1a", 0.9615, 0.9197, 0.3551], ["F", "1a", 0.005, 0.9521, 0.829], ["F", "1a", 0.1014, 0.644, 0.6275], ["F", "1a", 0.294, 0.4405, 0.8291], ["F", "1a", 0.302, 0.2437, 0.0335], ["F", "1a", 0.3235, 0.4644, 0.2995], ["F", "1a", 0.3374, 0.2698, 0.4962], ["F", "1a", 0.4297, 0.9737, 0.2911], ["F", "1a", 0.5306, 0.0785, 0.7004], ["F", "1a", 0.6237, 0.7873, 0.4957], ["F", "1a", 0.6585, 0.8101, 0.9601], ["F", "1a", 0.6661, 0.6056, 0.1631], ["F", "1a", 0.7725, 0.2988, 0.964], ["F", "1a", 0.8635, 0.411, 0.3683], ["F", "1a", 0.9555, 0.1186, 0.162], ["F", "1a", 0.9899, 0.1318, 0.6294]], "relaxed_in": "r²SCAN+U (U = 1 eV on V)", "starting_structure": "a calculated one from the Materials Project"}, "values": {"mean_charges_e": {"V": 2.24, "O": -0.9, "F": -0.72}, "charges_of_unlike_sites_e": {"V1": 2.3, "V2": 2.29, "V3": 2.18, "V4": 2.18, "V5": 2.19, "V6": 2.29}, "mean_basin_volumes_Å3": {"V": 7.3, "O": 14.9, "F": 14.0}}, "ground_state": {"method": "r²SCAN+U", "program": "our DFT code", "energy_above_hull_meV_per_atom": 6, "magnetic_order": "ferromagnetic"}, "notes_on_the_results": {"notes": ["The remaining notes are on the crystal's structure and ground state.", "The crystal lies 6 meV per atom above another structure of this formula, one from the Materials Project in space group P3_2."]}, "run_times": {"this_property": ["Our DFT code, r²SCAN+U single point with Bader charges (24 atoms, 168 k-points, spin-polarised): 4.2 min on 16 vCPUs (Intel Xeon)."]}}